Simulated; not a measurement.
{"formula": "Pr2MoB2O9", "space_group": "P-1", "property": "point defect", "of": {"defect": "B vacancy", "site": ["B", "2i", 0.2386, 0.7483, 0.8443]}, "method": {"name": "HSE06 supercell at one k-point, with the atoms held where r²SCAN left them after a search in PBEsol, and corrected for its size", "program": "VASP 6.6.1, with our DFT code for the band gap and the permittivities, and pydefect 0.10.1 for the correction"}, "notes": ["The remaining notes are on the crystal's structure and ground state.", "Pr is calculated as trivalent, with its 4f electrons held in the core, so their moment and levels are left out. Its PAW file is pslibrary's, regenerated with an added f projector that was set by agreement with VASP.", "Pr's filled 4f level can really lie above the anions' bands, and narrow the gap greatly.", "The gap in r²SCAN is usually too narrow, unless a real 4f level lies inside it."], "caution": "Some of these results are doubtful; see the notes after them.", "values": {"stable_charges": null, "transition_levels": null}, "structure": {"cell": {"a": 5.311, "b": 7.036, "c": 10.633, "alpha": 74.89, "beta": 76.24, "gamma": 73.38}, "sites": [["Pr", "2i", 0.1304, 0.4204, 0.3145], ["Pr", "2i", 0.3449, 0.2948, 0.9519], ["Mo", "2i", 0.4666, 0.7905, 0.4193], ["B", "2i", 0.0425, 0.9114, 0.1369], ["B", "2i", 0.2386, 0.7483, 0.8443], ["O", "2i", 0.0248, 0.7182, 0.1448], ["O", "2i", 0.0471, 0.6444, 0.8599], ["O", "2i", 0.1904, 0.9569, 0.8151], ["O", "2i", 0.1925, 0.3165, 0.5567], ["O", "2i", 0.2663, 0.9754, 0.0765], ["O", "2i", 0.2677, 0.7093, 0.5697], ["O", "2i", 0.3595, 0.0552, 0.378], ["O", "2i", 0.4211, 0.6729, 0.2993], ["O", "2i", 0.4897, 0.6366, 0.8656]], "relaxed_in": "r²SCAN", "starting_structure": "a measured one from the Crystallography Open Database"}, "ground_state": {"method": "r²SCAN", "program": "our DFT code", "energy_above_hull_meV_per_atom": 0, "magnetic_order_without_4f_moments": "none"}, "notes_on_the_results": {"notes": ["Charges from +3 to −3 were calculated, in a supercell of 84 atoms whose images lie 10.0 Å apart. There, at one mean-value k-point, away from Γ, VASP relaxed 45 defect structures with PBEsol, and then, with r²SCAN, the best at each charge that the defect held. A relaxation stops, often at its first step in the second functional, once it is predicted to gain under 4 meV more in the first or 8 meV in the second, and that gain is counted. One that runs out of steps may have up to 50 meV left. The size correction (after Kumagai and Oba) uses a static permittivity of 9.6 to 11.4 by axis. Of two sites it is on the one that is lowest at a charge of −3, by 1.73 eV in PBEsol. Its other charges were started only there, and on another site its levels may differ.", "VASP then ran HSE06 on seven of the defect's structures and on the perfect cell, with the atoms held. Those are the states that were stable in r²SCAN or might become so, and the hybrid hasn't tested any other charge. The valence-band top is the perfect cell's highest level, moved by r²SCAN's step from its k-point to the true top, and the gap of 4.7 eV is HSE06's by our DFT code. The 4f electrons of Pr are held in the core, so any band edge, level or trapping that they would bring is left out.", "Its levels in HSE06 aren't settled, since not every run finished soundly.", "Counting from the valence-band top, the study from r²SCAN's energies, in the same gap, has (+2/+1) at 0.83 eV; (+1/−1) at 1.79 eV; (−1/−3) at 3.13 eV.", "These further numbers aren't settled. By HSE06's own states, at +2, +1, 0, −1, −2 and −3, (+2/+1) lies 0.74 eV above the valence-band top, (+1/−1) lies 1.79 eV above the valence-band top and (−1/−3) lies 1.53 eV below the conduction-band bottom."], "on_the_method": {"known_error": "This sort of defect wasn't checked systematically, but donors' levels deeper than 0.1 eV were 0.3 eV from measured ones on average, and anion vacancies' 0.5 eV."}}, "run_times": {"this_property": ["Our DFT code, r²SCAN single point (28 atoms, 24 k-points): 22 s on 4 vCPUs (AMD EPYC).", "Our DFT code, HSE06 single point with band energies (28 atoms, 18 k-points, bands at 5 k-points): 2.9 min on 16 vCPUs (AMD EPYC).", "Our DFT code, r²SCAN single point with band energies (28 atoms, 64 k-points, bands at 4 k-points): 13 s on 16 vCPUs (AMD EPYC).", "Our DFT code, r²SCAN DFPT Γ-point phonons, permittivity and Born charges with their ground state (28 atoms, 24 k-points): 31 min on 16 vCPUs (AMD EPYC).", "pydefect, finite-size charge corrections, 51 runs: 2 to 4 s each on 4 vCPUs, summing to 2.0 min.", "Its runs, timed or not, include those on the perfect crystal, and the semilocal search for the defect's structures."]}}